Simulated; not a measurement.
{"formula": "Eu(BH4)2", "space_group": "Pbcn", "property": "infrared spectrum", "method": {"name": "r²SCAN, from the harmonic vibrations at Γ and the Born charges, with those charges from Berry phases, and with the electronic permittivity in HSE06", "program": "dft", "known_error": "In our tests of r²SCAN on 200 measured infrared and Raman lines of 41 crystals, half of the frequencies were within 1.6% and nine in ten within 7%, soft ones worst, but no intensity was compared with a measurement; none of those tests was on a magnet."}, "notes": ["In our tests HSE06's electronic permittivity was 5% below the measured one in MnO, but 20 and 51% above it in two compounds of Eu.", "By symmetry, the optical modes are 16Ag + 17B1g + 16B2g + 17B3g, seen in Raman spectra alone; 16B1u + 15B2u + 16B3u, seen in infrared spectra alone; and 16Au, seen in neither.", "Only a few kinds of bond are examined in naming a mode's motion, so it may also stretch others.", "The lines are at their harmonic, transverse frequencies. Stability away from Γ wasn't calculated. Intensities are areas, averaged over directions and for a mole of the formula as it's written. A relative one has the largest as 100, and is null where symmetry forbids the line. Brackets give the direction of the field that is absorbed. Only the main shares of the kinetic energy are given.", "The remaining notes are on the crystal's structure and ground state.", "r²SCAN can make the volume of a compound of divalent Eu 5% too small.", "r²SCAN puts europium's filled 4f states too high, so the real gap may be much wider than r²SCAN's.", "r²SCAN can choose the wrong magnetic order, or give one to a crystal that really has none."], "caution": "Some of these results are doubtful; see the notes after them.", "structure": {"cell": {"a": 6.654, "b": 8.569, "c": 7.368}, "sites": [["Eu", "4c", 0, 0.1362, 0.25], ["B", "8d", 0.2546, 0.4009, 0.0938], ["H", "8d", 0.1662, 0.319, 0.985], ["H", "8d", 0.2843, -0.0372, 0.5622], ["H", "8d", 0.2094, 0.3734, 0.2509], ["H", "8d", 0.0637, 0.1228, 0.5838]], "relaxed_in": "r²SCAN", "starting_structure": "a calculated one from the Materials Project"}, "values": {"infrared_active_lines": 47, "strongest_line_cm-1": 2425, "its_intensity_km_per_mol": 775, "total_intensity_km_per_mol": 3577, "highest_polar_longitudinal_frequency_cm-1": 2460, "lines": [{"frequency_cm-1": 30, "symmetry": "B3g", "relative_intensity": null, "raman_active": true, "kinetic_energy": "Eu 97%"}, {"frequency_cm-1": 33, "symmetry": "B1g", "relative_intensity": null, "raman_active": true, "kinetic_energy": "Eu 93%"}, {"frequency_cm-1": 38, "symmetry": "B3u (∥ a)", "relative_intensity": 0, "raman_active": false, "kinetic_energy": "Eu 92%"}, {"frequency_cm-1": 39, "symmetry": "B1u (∥ c)", "relative_intensity": 8, "raman_active": false, "kinetic_energy": "Eu 57%, H 25%, B 18%"}, {"frequency_cm-1": 51, "symmetry": "Ag", "relative_intensity": null, "raman_active": true, "kinetic_energy": "Eu 81%"}, {"frequency_cm-1": 66, "symmetry": "B1g", "relative_intensity": null, "raman_active": true, "kinetic_energy": "Eu 92%"}, {"frequency_cm-1": 68, "symmetry": "Au", "relative_intensity": null, "raman_active": false, "kinetic_energy": "Eu 88%"}, {"frequency_cm-1": 68, "symmetry": "B2g", "relative_intensity": null, "raman_active": true, "kinetic_energy": "Eu 89%"}, {"frequency_cm-1": 79, "symmetry": "B3g", "relative_intensity": null, "raman_active": true, "kinetic_energy": "Eu 79%"}, {"frequency_cm-1": 97, "symmetry": "B1u (∥ c)", "relative_intensity": 8, "raman_active": false, "kinetic_energy": "Eu 44%, B 34%, H 22%"}, {"frequency_cm-1": 102, "symmetry": "Ag", "relative_intensity": null, "raman_active": true, "kinetic_energy": "B 45%, H 40%", "motion": "shifts BH₄ groups"}, {"frequency_cm-1": 114, "symmetry": "B3g", "relative_intensity": null, "raman_active": true, "kinetic_energy": "B 64%, H 27%", "motion": "shifts BH₄ groups"}, {"frequency_cm-1": 114, "symmetry": "B3u (∥ a)", "relative_intensity": 13, "raman_active": false, "kinetic_energy": "B 59%, H 28%", "motion": "shifts BH₄ groups"}, {"frequency_cm-1": 130, "symmetry": "B1u (∥ c)", "relative_intensity": 6, "raman_active": false, "kinetic_energy": "B 65%, H 28%", "motion": "shifts BH₄ groups"}, {"frequency_cm-1": 135, "symmetry": "Au", "relative_intensity": null, "raman_active": false, "kinetic_energy": "B 53%, H 40%", "motion": "shifts BH₄ groups"}, {"frequency_cm-1": 138, "symmetry": "B2u (∥ b)", "relative_intensity": 11, "raman_active": false, "kinetic_energy": "B 59%, H 32%", "motion": "shifts BH₄ groups"}, {"frequency_cm-1": 169, "symmetry": "B2g", "relative_intensity": null, "raman_active": true, "kinetic_energy": "B 55%, H 41%", "motion": "shifts BH₄ groups"}, {"frequency_cm-1": 174, "symmetry": "B1g", "relative_intensity": null, "raman_active": true, "kinetic_energy": "H 54%, B 40%", "motion": "shifts BH₄ groups"}, {"frequency_cm-1": 178, "symmetry": "B3u (∥ a)", "relative_intensity": 0, "raman_active": false, "kinetic_energy": "B 64%, H 34%", "motion": "shifts BH₄ groups"}, {"frequency_cm-1": 180, "symmetry": "Ag", "relative_intensity": null, "raman_active": true, "kinetic_energy": "B 71%, H 28%", "motion": "shifts BH₄ groups"}, {"frequency_cm-1": 185, "symmetry": "B1g", "relative_intensity": null, "raman_active": true, "kinetic_energy": "B 59%, H 39%", "motion": "shifts BH₄ groups"}, {"frequency_cm-1": 200, "symmetry": "B3g", "relative_intensity": null, "raman_active": true, "kinetic_energy": "H 77%", "motion": "turns BH₄ groups"}, {"frequency_cm-1": 209, "symmetry": "B1u (∥ c)", "relative_intensity": 0, "raman_active": false, "kinetic_energy": "H 58%, B 39%"}, {"frequency_cm-1": 211, "symmetry": "Au", "relative_intensity": null, "raman_active": false, "kinetic_energy": "B 63%, H 36%", "motion": "shifts BH₄ groups"}, {"frequency_cm-1": 212, "symmetry": "B2u (∥ b)", "relative_intensity": 0, "raman_active": false, "kinetic_energy": "H 89%", "motion": "turns BH₄ groups"}, {"frequency_cm-1": 216, "symmetry": "B2g", "relative_intensity": null, "raman_active": true, "kinetic_energy": "B 70%, H 28%", "motion": "shifts BH₄ groups"}, {"frequency_cm-1": 222, "symmetry": "B2u (∥ b)", "relative_intensity": 15, "raman_active": false, "kinetic_energy": "B 64%, H 32%", "motion": "shifts BH₄ groups"}, {"frequency_cm-1": 240, "symmetry": "B3u (∥ a)", "relative_intensity": 4, "raman_active": false, "kinetic_energy": "H 81%, B 16%", "motion": "turns BH₄ groups"}, {"frequency_cm-1": 249, "symmetry": "B1g", "relative_intensity": null, "raman_active": true, "kinetic_energy": "H 54%, B 43%", "motion": "shifts BH₄ groups"}, {"frequency_cm-1": 250, "symmetry": "B3g", "relative_intensity": null, "raman_active": true, "kinetic_energy": "B 61%, H 38%", "motion": "shifts BH₄ groups"}, {"frequency_cm-1": 262, "symmetry": "Au", "relative_intensity": null, "raman_active": false, "kinetic_energy": "H 70%, B 26%", "motion": "turns BH₄ groups"}, {"frequency_cm-1": 277, "symmetry": "B1g", "relative_intensity": null, "raman_active": true, "kinetic_energy": "B 65%, H 33%", "motion": "shifts BH₄ groups"}, {"frequency_cm-1": 284, "symmetry": "B3u (∥ a)", "relative_intensity": 10, "raman_active": false, "kinetic_energy": "B 65%, H 31%", "motion": "shifts BH₄ groups"}, {"frequency_cm-1": 293, "symmetry": "B2g", "relative_intensity": null, "raman_active": true, "kinetic_energy": "H 72%, B 25%", "motion": "turns BH₄ groups"}, {"frequency_cm-1": 295, "symmetry": "Ag", "relative_intensity": null, "raman_active": true, "kinetic_energy": "H 51%, B 47%", "motion": "shifts BH₄ groups"}, {"frequency_cm-1": 295, "symmetry": "B1u (∥ c)", "relative_intensity": 6, "raman_active": false, "kinetic_energy": "H 51%, B 45%", "motion": "shifts BH₄ groups"}, {"frequency_cm-1": 302, "symmetry": "B2u (∥ b)", "relative_intensity": 9, "raman_active": false, "kinetic_energy": "B 67%, H 30%", "motion": "shifts BH₄ groups"}, {"frequency_cm-1": 303, "symmetry": "B3g", "relative_intensity": null, "raman_active": true, "kinetic_energy": "B 73%, H 26%", "motion": "shifts BH₄ groups"}, {"frequency_cm-1": 328, "symmetry": "Ag", "relative_intensity": null, "raman_active": true, "kinetic_energy": "H 61%, B 38%"}, {"frequency_cm-1": 329, "symmetry": "Au", "relative_intensity": null, "raman_active": false, "kinetic_energy": "B 72%, H 28%", "motion": "shifts BH₄ groups"}, {"frequency_cm-1": 335, "symmetry": "B2g", "relative_intensity": null, "raman_active": true, "kinetic_energy": "B 60%, H 40%", "motion": "shifts BH₄ groups"}, {"frequency_cm-1": 403, "symmetry": "B1g", "relative_intensity": null, "raman_active": true, "kinetic_energy": "H 88%", "motion": "turns BH₄ groups"}, {"frequency_cm-1": 407, "symmetry": "B1u (∥ c)", "relative_intensity": 2, "raman_active": false, "kinetic_energy": "H 93%", "motion": "turns BH₄ groups"}, {"frequency_cm-1": 415, "symmetry": "B3g", "relative_intensity": null, "raman_active": true, "kinetic_energy": "H 97%", "motion": "turns BH₄ groups"}, {"frequency_cm-1": 420, "symmetry": "B3u (∥ a)", "relative_intensity": 1, "raman_active": false, "kinetic_energy": "H 96%", "motion": "turns BH₄ groups"}, {"frequency_cm-1": 424, "symmetry": "B2u (∥ b)", "relative_intensity": 0, "raman_active": false, "kinetic_energy": "H 93%", "motion": "turns BH₄ groups"}, {"frequency_cm-1": 429, "symmetry": "Ag", "relative_intensity": null, "raman_active": true, "kinetic_energy": "H 95%", "motion": "turns BH₄ groups"}, {"frequency_cm-1": 429, "symmetry": "Au", "relative_intensity": null, "raman_active": false, "kinetic_energy": "H 92%", "motion": "turns BH₄ groups"}, {"frequency_cm-1": 432, "symmetry": "B2g", "relative_intensity": null, "raman_active": true, "kinetic_energy": "H 89%", "motion": "turns BH₄ groups"}, {"frequency_cm-1": 436, "symmetry": "B1g", "relative_intensity": null, "raman_active": true, "kinetic_energy": "H 94%", "motion": "turns BH₄ groups"}, {"frequency_cm-1": 438, "symmetry": "B3g", "relative_intensity": null, "raman_active": true, "kinetic_energy": "H 92%", "motion": "turns BH₄ groups"}, {"frequency_cm-1": 439, "symmetry": "B3u (∥ a)", "relative_intensity": 0, "raman_active": false, "kinetic_energy": "H 97%", "motion": "turns BH₄ groups"}, {"frequency_cm-1": 440, "symmetry": "B1u (∥ c)", "relative_intensity": 0, "raman_active": false, "kinetic_energy": "H 94%", "motion": "turns BH₄ groups"}, {"frequency_cm-1": 440, "symmetry": "B2u (∥ b)", "relative_intensity": 0, "raman_active": false, "kinetic_energy": "H 93%", "motion": "turns BH₄ groups"}, {"frequency_cm-1": 448, "symmetry": "Au", "relative_intensity": null, "raman_active": false, "kinetic_energy": "H 96%", "motion": "turns BH₄ groups"}, {"frequency_cm-1": 458, "symmetry": "Ag", "relative_intensity": null, "raman_active": true, "kinetic_energy": "H 90%", "motion": "turns BH₄ groups"}, {"frequency_cm-1": 466, "symmetry": "B2g", "relative_intensity": null, "raman_active": true, "kinetic_energy": "H 93%", "motion": "turns BH₄ groups"}, {"frequency_cm-1": 1074, "symmetry": "B3u (∥ a)", "relative_intensity": 1, "raman_active": false, "kinetic_energy": "H 85%, B 15%", "motion": "bends BH₄ groups"}, {"frequency_cm-1": 1075, "symmetry": "B2g", "relative_intensity": null, "raman_active": true, "kinetic_energy": "H 85%", "motion": "bends BH₄ groups"}, {"frequency_cm-1": 1075, "symmetry": "B3g", "relative_intensity": null, "raman_active": true, "kinetic_energy": "H 84%, B 16%", "motion": "bends BH₄ groups"}, {"frequency_cm-1": 1077, "symmetry": "B2u (∥ b)", "relative_intensity": 2, "raman_active": false, "kinetic_energy": "H 85%, B 15%", "motion": "bends BH₄ groups"}, {"frequency_cm-1": 1077, "symmetry": "B1g", "relative_intensity": null, "raman_active": true, "kinetic_energy": "H 85%", "motion": "bends BH₄ groups"}, {"frequency_cm-1": 1078, "symmetry": "B1u (∥ c)", "relative_intensity": 0, "raman_active": false, "kinetic_energy": "H 85%, B 15%", "motion": "bends BH₄ groups"}, {"frequency_cm-1": 1078, "symmetry": "Ag", "relative_intensity": null, "raman_active": true, "kinetic_energy": "H 85%", "motion": "bends BH₄ groups"}, {"frequency_cm-1": 1079, "symmetry": "Au", "relative_intensity": null, "raman_active": false, "kinetic_energy": "H 85%, B 15%", "motion": "bends BH₄ groups"}, {"frequency_cm-1": 1103, "symmetry": "B2u (∥ b)", "relative_intensity": 7, "raman_active": false, "kinetic_energy": "H 83%, B 17%", "motion": "bends BH₄ groups"}, {"frequency_cm-1": 1104, "symmetry": "B1u (∥ c)", "relative_intensity": 11, "raman_active": false, "kinetic_energy": "H 83%, B 17%", "motion": "bends BH₄ groups"}, {"frequency_cm-1": 1104, "symmetry": "B3u (∥ a)", "relative_intensity": 14, "raman_active": false, "kinetic_energy": "H 83%, B 17%", "motion": "bends BH₄ groups"}, {"frequency_cm-1": 1105, "symmetry": "Au", "relative_intensity": null, "raman_active": false, "kinetic_energy": "H 84%, B 16%", "motion": "bends BH₄ groups"}, {"frequency_cm-1": 1108, "symmetry": "B1g", "relative_intensity": null, "raman_active": true, "kinetic_energy": "H 84%, B 16%", "motion": "bends BH₄ groups"}, {"frequency_cm-1": 1109, "symmetry": "Ag", "relative_intensity": null, "raman_active": true, "kinetic_energy": "H 84%, B 16%", "motion": "bends BH₄ groups"}, {"frequency_cm-1": 1110, "symmetry": "B3g", "relative_intensity": null, "raman_active": true, "kinetic_energy": "H 84%, B 16%", "motion": "bends BH₄ groups"}, {"frequency_cm-1": 1113, "symmetry": "B2g", "relative_intensity": null, "raman_active": true, "kinetic_energy": "H 85%", "motion": "bends BH₄ groups"}, {"frequency_cm-1": 1186, "symmetry": "B3u (∥ a)", "relative_intensity": 10, "raman_active": false, "kinetic_energy": "H 87%", "motion": "bends BH₄ groups"}, {"frequency_cm-1": 1188, "symmetry": "B1u (∥ c)", "relative_intensity": 3, "raman_active": false, "kinetic_energy": "H 87%", "motion": "bends BH₄ groups"}, {"frequency_cm-1": 1190, "symmetry": "B3g", "relative_intensity": null, "raman_active": true, "kinetic_energy": "H 87%", "motion": "bends BH₄ groups"}, {"frequency_cm-1": 1192, "symmetry": "Ag", "relative_intensity": null, "raman_active": true, "kinetic_energy": "H 88%", "motion": "bends BH₄ groups"}, {"frequency_cm-1": 1193, "symmetry": "B1g", "relative_intensity": null, "raman_active": true, "kinetic_energy": "H 87%", "motion": "bends BH₄ groups"}, {"frequency_cm-1": 1202, "symmetry": "B2g", "relative_intensity": null, "raman_active": true, "kinetic_energy": "H 88%", "motion": "bends BH₄ groups"}, {"frequency_cm-1": 1202, "symmetry": "B2u (∥ b)", "relative_intensity": 20, "raman_active": false, "kinetic_energy": "H 88%", "motion": "bends BH₄ groups"}, {"frequency_cm-1": 1202, "symmetry": "Au", "relative_intensity": null, "raman_active": false, "kinetic_energy": "H 89%", "motion": "bends BH₄ groups"}, {"frequency_cm-1": 1258, "symmetry": "B3u (∥ a)", "relative_intensity": 0, "raman_active": false, "kinetic_energy": "H 99%", "motion": "bends BH₄ groups"}, {"frequency_cm-1": 1259, "symmetry": "B1u (∥ c)", "relative_intensity": 3, "raman_active": false, "kinetic_energy": "H 99%", "motion": "bends BH₄ groups"}, {"frequency_cm-1": 1260, "symmetry": "B1g", "relative_intensity": null, "raman_active": true, "kinetic_energy": "H 99%", "motion": "bends BH₄ groups"}, {"frequency_cm-1": 1261, "symmetry": "B3g", "relative_intensity": null, "raman_active": true, "kinetic_energy": "H 99%", "motion": "bends BH₄ groups"}, {"frequency_cm-1": 1266, "symmetry": "Ag", "relative_intensity": null, "raman_active": true, "kinetic_energy": "H 99%", "motion": "bends BH₄ groups"}, {"frequency_cm-1": 1268, "symmetry": "B2g", "relative_intensity": null, "raman_active": true, "kinetic_energy": "H 99%", "motion": "bends BH₄ groups"}, {"frequency_cm-1": 1270, "symmetry": "B2u (∥ b)", "relative_intensity": 0, "raman_active": false, "kinetic_energy": "H 99%", "motion": "bends BH₄ groups"}, {"frequency_cm-1": 1270, "symmetry": "Au", "relative_intensity": null, "raman_active": false, "kinetic_energy": "H 99%", "motion": "bends BH₄ groups"}, {"frequency_cm-1": 1280, "symmetry": "B3u (∥ a)", "relative_intensity": 0, "raman_active": false, "kinetic_energy": "H 100%", "motion": "bends BH₄ groups"}, {"frequency_cm-1": 1282, "symmetry": "Au", "relative_intensity": null, "raman_active": false, "kinetic_energy": "H 100%", "motion": "bends BH₄ groups"}, {"frequency_cm-1": 1282, "symmetry": "B1u (∥ c)", "relative_intensity": 3, "raman_active": false, "kinetic_energy": "H 100%", "motion": "bends BH₄ groups"}, {"frequency_cm-1": 1285, "symmetry": "B2u (∥ b)", "relative_intensity": 0, "raman_active": false, "kinetic_energy": "H 100%", "motion": "bends BH₄ groups"}, {"frequency_cm-1": 1286, "symmetry": "Ag", "relative_intensity": null, "raman_active": true, "kinetic_energy": "H 100%", "motion": "bends BH₄ groups"}, {"frequency_cm-1": 1287, "symmetry": "B2g", "relative_intensity": null, "raman_active": true, "kinetic_energy": "H 100%", "motion": "bends BH₄ groups"}, {"frequency_cm-1": 1287, "symmetry": "B1g", "relative_intensity": null, "raman_active": true, "kinetic_energy": "H 100%", "motion": "bends BH₄ groups"}, {"frequency_cm-1": 1291, "symmetry": "B3g", "relative_intensity": null, "raman_active": true, "kinetic_energy": "H 100%", "motion": "bends BH₄ groups"}, {"frequency_cm-1": 2341, "symmetry": "B1u (∥ c)", "relative_intensity": 7, "raman_active": false, "kinetic_energy": "H 97%", "motion": "stretches B–H"}, {"frequency_cm-1": 2341, "symmetry": "B3u (∥ a)", "relative_intensity": 55, "raman_active": false, "kinetic_energy": "H 96%", "motion": "stretches B–H"}, {"frequency_cm-1": 2343, "symmetry": "B2u (∥ b)", "relative_intensity": 0, "raman_active": false, "kinetic_energy": "H 98%", "motion": "stretches B–H"}, {"frequency_cm-1": 2343, "symmetry": "B1g", "relative_intensity": null, "raman_active": true, "kinetic_energy": "H 97%", "motion": "stretches B–H"}, {"frequency_cm-1": 2345, "symmetry": "Au", "relative_intensity": null, "raman_active": false, "kinetic_energy": "H 97%", "motion": "stretches B–H"}, {"frequency_cm-1": 2345, "symmetry": "B3g", "relative_intensity": null, "raman_active": true, "kinetic_energy": "H 97%", "motion": "stretches B–H"}, {"frequency_cm-1": 2349, "symmetry": "B2g", "relative_intensity": null, "raman_active": true, "kinetic_energy": "H 98%", "motion": "stretches B–H"}, {"frequency_cm-1": 2351, "symmetry": "Ag", "relative_intensity": null, "raman_active": true, "kinetic_energy": "H 97%", "motion": "stretches B–H"}, {"frequency_cm-1": 2388, "symmetry": "B3u (∥ a)", "relative_intensity": 46, "raman_active": false, "kinetic_energy": "H 95%", "motion": "stretches B–H"}, {"frequency_cm-1": 2389, "symmetry": "B3g", "relative_intensity": null, "raman_active": true, "kinetic_energy": "H 94%", "motion": "stretches B–H"}, {"frequency_cm-1": 2394, "symmetry": "B2u (∥ b)", "relative_intensity": 1, "raman_active": false, "kinetic_energy": "H 93%", "motion": "stretches B–H"}, {"frequency_cm-1": 2394, "symmetry": "Au", "relative_intensity": null, "raman_active": false, "kinetic_energy": "H 94%", "motion": "stretches B–H"}, {"frequency_cm-1": 2397, "symmetry": "B1g", "relative_intensity": null, "raman_active": true, "kinetic_energy": "H 94%", "motion": "stretches B–H"}, {"frequency_cm-1": 2401, "symmetry": "B1u (∥ c)", "relative_intensity": 17, "raman_active": false, "kinetic_energy": "H 94%", "motion": "stretches B–H"}, {"frequency_cm-1": 2402, "symmetry": "Ag", "relative_intensity": null, "raman_active": true, "kinetic_energy": "H 94%", "motion": "stretches B–H"}, {"frequency_cm-1": 2408, "symmetry": "B2g", "relative_intensity": null, "raman_active": true, "kinetic_energy": "H 93%", "motion": "stretches B–H antisymmetrically"}, {"frequency_cm-1": 2413, "symmetry": "B1u (∥ c)", "relative_intensity": 15, "raman_active": false, "kinetic_energy": "H 90%", "motion": "stretches B–H antisymmetrically"}, {"frequency_cm-1": 2416, "symmetry": "Ag", "relative_intensity": null, "raman_active": true, "kinetic_energy": "H 90%", "motion": "stretches B–H antisymmetrically"}, {"frequency_cm-1": 2418, "symmetry": "B3u (∥ a)", "relative_intensity": 0, "raman_active": false, "kinetic_energy": "H 91%", "motion": "stretches B–H antisymmetrically"}, {"frequency_cm-1": 2422, "symmetry": "B3g", "relative_intensity": null, "raman_active": true, "kinetic_energy": "H 91%", "motion": "stretches B–H antisymmetrically"}, {"frequency_cm-1": 2424, "symmetry": "B2g", "relative_intensity": null, "raman_active": true, "kinetic_energy": "H 91%", "motion": "stretches B–H antisymmetrically"}, {"frequency_cm-1": 2425, "symmetry": "B2u (∥ b)", "relative_intensity": 100, "raman_active": false, "kinetic_energy": "H 90%", "motion": "stretches B–H antisymmetrically"}, {"frequency_cm-1": 2435, "symmetry": "B1g", "relative_intensity": null, "raman_active": true, "kinetic_energy": "H 91%", "motion": "stretches B–H antisymmetrically"}, {"frequency_cm-1": 2439, "symmetry": "Au", "relative_intensity": null, "raman_active": false, "kinetic_energy": "H 90%", "motion": "stretches B–H antisymmetrically"}, {"frequency_cm-1": 2439, "symmetry": "Ag", "relative_intensity": null, "raman_active": true, "kinetic_energy": "H 90%", "motion": "stretches B–H antisymmetrically"}, {"frequency_cm-1": 2439, "symmetry": "B1u (∥ c)", "relative_intensity": 46, "raman_active": false, "kinetic_energy": "H 90%", "motion": "stretches B–H antisymmetrically"}, {"frequency_cm-1": 2441, "symmetry": "B1g", "relative_intensity": null, "raman_active": true, "kinetic_energy": "H 90%", "motion": "stretches B–H antisymmetrically"}, {"frequency_cm-1": 2454, "symmetry": "B3g", "relative_intensity": null, "raman_active": true, "kinetic_energy": "H 90%", "motion": "stretches B–H antisymmetrically"}, {"frequency_cm-1": 2454, "symmetry": "Au", "relative_intensity": null, "raman_active": false, "kinetic_energy": "H 91%", "motion": "stretches B–H antisymmetrically"}, {"frequency_cm-1": 2455, "symmetry": "B3u (∥ a)", "relative_intensity": 0, "raman_active": false, "kinetic_energy": "H 90%", "motion": "stretches B–H antisymmetrically"}, {"frequency_cm-1": 2455, "symmetry": "B2g", "relative_intensity": null, "raman_active": true, "kinetic_energy": "H 90%", "motion": "stretches B–H antisymmetrically"}, {"frequency_cm-1": 2460, "symmetry": "B2u (∥ b)", "relative_intensity": 0, "raman_active": false, "kinetic_energy": "H 90%", "motion": "stretches B–H antisymmetrically"}]}, "ground_state": {"method": "r²SCAN", "program": "dft", "energy_above_hull_meV_per_atom": 6, "magnetic_order": "ferromagnetic"}, "notes_on_the_results": {"notes": ["The Born charges, as means over directions and each element's atoms, are 2.42 for Eu, 0.11 for B and −0.33 for H. A line's dipole needn't follow from the mean Born charges, since their principal values run from −0.66 to −0.10 for H.", "The polar mode at 39 cm⁻¹ is so soft that a small error in the forces would move it far.", "The remaining notes are on the crystal's structure and ground state.", "The crystal lies 6 meV per atom above another structure of this formula, one built by analogy with a form of CaB₂H₈, in space group C2/c."]}, "run_times": {"this_property": ["r²SCAN finite-difference Γ-point phonons with their ground state (44 atoms, 36 k-points, spin-polarised): 9.6 min on 16 vCPUs (AMD EPYC).", "r²SCAN single point with Berry-phase polarisation, 34 runs (44 atoms, 80 k-points, spin-polarised): 18 to 45 s each on 16 vCPUs (AMD EPYC), summing to 19 min.", "HSE06 single point (44 atoms, 12 k-points, spin-polarised): 29 s on 16 vCPUs (AMD EPYC).", "HSE06 DFPT permittivity and Born charges with their ground state (44 atoms, 12 k-points, further k-points of its own for the field's response, spin-polarised): 4.6 min on 32 vCPUs (AMD EPYC).", "Together these used 10 vCPU-hours."]}}